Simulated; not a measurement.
{"formula": "Sr5Np5O19", "space_group": "P1", "property": "altermagnetism and spin splitting", "method": {"name": "r²SCAN+U (U = 1 eV on Np)", "program": "dft", "known_error": "Its classing of a given order agreed with a second analysis for all 137 antiferromagnets in our tests, so it is as sure as the calculated order and structure."}, "notes": ["The values leave out spin–orbit coupling.", "The remaining notes are on the crystal's structure and ground state.", "The moments on neptunium are the spins alone, without the orbital moment, which opposes the spin and is usually as large or larger. The real moments on neptunium, and their order, may be quite different, or they may vanish.", "With spin–orbit coupling a gap in r²SCAN+U is usually too narrow, so it needn't be nearer the real one than the gap without.", "r²SCAN+U can choose the wrong magnetic order, or give one to a crystal that really has none."], "caution": "The crystal's structure or ground state is in some doubt; see the notes after the results.", "values": {"is_altermagnet": false, "largest_spin_moment_within_a_sphere_μB": 1.72}, "structure": {"cell": {"a": 7.02, "b": 7.613, "c": 8.573, "alpha": 99.32, "beta": 98.08, "gamma": 107.83}, "sites": [["Sr", "1a", 0, 0, 0], ["Sr", "1a", 0.1728, 0.3894, 0.4111], ["Sr", "1a", 0.4002, 0.7972, 0.8195], ["Sr", "1a", 0.588, 0.1909, 0.2176], ["Sr", "1a", 0.7827, 0.5867, 0.6087], ["Np", "1a", 0.192, 0.8994, 0.4278], ["Np", "1a", 0.3918, 0.2949, 0.8122], ["Np", "1a", 0.5796, 0.692, 0.2121], ["Np", "1a", 0.7869, 0.091, 0.6108], ["Np", "1a", 0.9822, 0.4785, 0.0033], ["O", "1a", 0.0332, 0.6869, 0.8921], ["O", "1a", 0.0561, 0.2491, 0.8369], ["O", "1a", 0.1244, 0.1185, 0.5717], ["O", "1a", 0.1501, 0.7102, 0.5595], ["O", "1a", 0.1568, 0.6564, 0.2364], ["O", "1a", 0.2209, 0.0719, 0.2806], ["O", "1a", 0.3419, 0.547, 1.0025], ["O", "1a", 0.3622, 0.1079, 0.9496], ["O", "1a", 0.4262, 0.4849, 0.6799], ["O", "1a", 0.4577, 0.0549, 0.6414], ["O", "1a", 0.5106, 0.4948, 0.3386], ["O", "1a", 0.526, 0.9161, 0.3724], ["O", "1a", 0.661, 0.8864, 0.086], ["O", "1a", 0.7047, 0.5084, 0.0797], ["O", "1a", 0.7414, 0.3467, 0.7967], ["O", "1a", 0.749, 0.89, 0.7331], ["O", "1a", 0.8268, 0.2891, 0.4824], ["O", "1a", 0.8542, 0.8083, 0.3883], ["O", "1a", 0.9351, 0.2832, 0.1288]], "relaxed_in": "r²SCAN+U (U = 1 eV on Np)", "starting_structure": "a guess, made by putting other elements into another crystal's structure, and relaxing or resizing it with learned potentials"}, "ground_state": {"method": "r²SCAN+U", "program": "dft", "energy_above_hull_meV_per_atom": 23, "magnetic_order": "antiferromagnetic"}, "notes_on_the_results": {"notes": ["In the calculated order, spins are parallel out to 3.86 Å, and opposed in all of the Np2–Np3 pairs at 3.94 Å and in none of the Np3–Np4 pairs at 3.94 Å. An element's sites are numbered as they come in the structure. The real crystal's pattern can be another.", "It isn't an altermagnet, since a translation takes one spin's atoms to the other's, which makes the two spins' bands the same at every k-point. None of the orders that were searched is one.", "The remaining notes are on the crystal's structure and ground state.", "Learned potentials relaxed some other structures of this formula and put them higher, and DFT didn't calculate them, so one may still be lower.", "The ground state's band edges weren't searched for again with spin–orbit coupling, so its gap with that may be too wide."]}}